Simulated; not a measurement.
{"formula": "Cu3NbSe4", "space_group": "P-43m", "property": "the gap and the moments in HISS, a hybrid with two range separations", "method": {"name": "a middle-range hybrid, starting from the crystal as relaxed in r²SCAN", "program": "dft", "run_in": "HISS", "in_general": "HISS has exact exchange only at middle range (Lucero et al., 2012). Spin–orbit coupling and zero-point motion are left out. Allowing for those, in our tests it usually beat HSE06 in main-group semiconductors above 1.5 eV (tetrahedral ones mostly within 0.3), copper and silver halides, and wide-gap ionic crystals, though there it stays too narrow. Narrower gaps were too wide, and transition-metal oxides' by up to 3 eV. The DFT code gives the levels and the moments, and our own scripts find the band edges among them.", "caveats": ["The authors of HISS fitted its three parameters partly to the band gaps of a small set of solids, and this crystal may have been among them."]}, "notes": ["The DFT code calculated the crystal as relaxed in r²SCAN, with no atom moved, in HISS, which has exact exchange only at middle range, on PBE: at most 36%, where two electrons are 0.8 Å apart, and none where they meet or are far apart."], "values": {"band_gap_by_HISS_in_eV": 2.45, "excess_of_the_least_direct_gap_over_the_band_gap_by_HISS_in_eV": 0.56}, "structure": {"cell": {"a": 5.663}, "sites": [["Cu", "3c", 0, 0.5, 0.5], ["Nb", "1b", 0.5, 0.5, 0.5], ["Se", "4e", 0.2505, 0.2505, 0.2505]], "relaxed_in": "r²SCAN", "starting_structure": "a calculated one from the Materials Project"}, "notes_on_the_results": {"notes": ["Band gap (HISS): 2.45 eV, indirect, from R to X. The least direct gap is 3.01 eV, at a point near k = (0.5, 0.5, 0.27). r²SCAN's own gap is 1.54 eV, and its least direct gap is 1.98 eV. Here k is in the reciprocal axes of the conventional cell."]}, "run_times": {"this_calculation": ["HISS single point with band energies (8 atoms, 54 k-points, bands at 3 k-points): 56 s on 16 vCPUs (AMD EPYC)."]}}